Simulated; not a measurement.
{"material": "amorphous Ge₆Te₈₃Se₁₁", "nominal_atomic_percent": {"Ge": 6.0, "Se": 11.0, "Te": 83.0}, "how_its_cells_were_made": "A learned potential (a NEP) cooled 6 melts of about 100 atoms (starting temperature 1200 K) at 0.7 K/ps, under 0.3 GPa, and another, PET-MAD, annealed them. VASP, in r²SCAN+rVV10 without spin, then relaxed each glass's atoms and volume at 0 K. The melts were cooled under a load, which was chosen to bring six trial glasses near their measured densities. So fast a quench leaves more disorder than a real glass has, and the composition may really crystallise or unmix.", "cell": "Number 6 of 6. One cell's values scatter about the glass's.", "atoms_in_the_cell": {"Ge": 6, "Se": 11, "Te": 83}, "structure": {"method": "A learned potential's quench, last relaxed in r²SCAN+rVV10 by our DFT code.", "cubic_cell_side_angstrom": 15.209, "positions_angstrom": {"Ge": [[6.1, 6.39, 14.61], [7.16, 1.66, 2.9], [1.7, 13.45, 12.85], [0.85, 3.2, 1.96], [3.6, 10.65, 11.52], [2.6, 5.08, 14.66]], "Se": [[1.87, 11.38, 9.99], [3.09, 8.44, 12.24], [3.14, 7.81, 6.19], [4.94, 8.01, 0.62], [14.19, 1.74, 2.19], [0.79, 14.2, 14.92], [0.23, 5.47, 2.03], [4.63, 4.94, 13.42], [2.08, 2.75, 15.19], [2.19, 2.87, 3.93], [3.69, 12.19, 13.38]], "Te": [[9.9, 6.93, 5.22], [12.0, 14.15, 3.01], [10.72, 2.75, 3.81], [7.65, 7.62, 12.82], [12.76, 2.99, 0.45], [6.73, 13.84, 1.15], [7.56, 0.98, 6.7], [9.7, 10.72, 10.21], [10.3, 15.04, 5.17], [8.45, 9.75, 0.76], [11.19, 9.87, 13.64], [12.72, 10.53, 0.87], [12.28, 0.58, 7.02], [4.68, 9.76, 6.75], [2.72, 6.46, 1.63], [0.65, 5.68, 13.05], [1.5, 9.96, 14.77], [1.47, 14.19, 3.21], [12.95, 13.01, 7.36], [10.4, 7.28, 7.99], [14.57, 8.49, 0.42], [14.42, 2.18, 12.07], [4.24, 7.48, 10.13], [6.81, 13.97, 12.71], [7.58, 5.12, 1.15], [0.05, 11.74, 11.78], [4.33, 15.13, 0.69], [10.18, 4.26, 8.21], [12.08, 5.08, 2.53], [0.45, 13.78, 7.42], [13.53, 13.42, 14.56], [1.44, 11.28, 5.95], [11.04, 9.56, 4.38], [6.74, 10.31, 2.9], [0.09, 8.88, 8.1], [11.5, 12.85, 10.8], [12.53, 0.8, 13.62], [5.96, 10.61, 10.51], [7.01, 8.32, 6.0], [2.33, 0.13, 11.13], [8.55, 4.69, 11.85], [5.95, 7.68, 3.34], [6.93, 10.32, 13.3], [5.09, 4.62, 5.19], [1.96, 3.95, 11.28], [2.64, 10.74, 1.95], [14.89, 0.24, 10.09], [6.86, 14.51, 3.97], [10.42, 12.55, 13.78], [8.15, 7.84, 9.44], [10.25, 0.08, 10.37], [12.19, 3.39, 10.32], [9.39, 1.46, 1.54], [2.27, 5.8, 9.21], [11.44, 5.4, 13.37], [4.83, 13.43, 8.77], [13.16, 11.75, 3.82], [9.1, 0.34, 12.88], [6.33, 5.9, 7.32], [13.77, 5.62, 9.97], [7.64, 3.44, 4.83], [12.12, 3.69, 6.34], [9.77, 12.17, 1.48], [5.06, 0.85, 12.65], [3.39, 12.76, 4.65], [10.58, 10.49, 7.52], [13.62, 8.42, 4.13], [8.54, 3.3, 14.43], [1.9, 9.02, 4.07], [0.61, 3.09, 7.59], [0.72, 0.65, 5.24], [8.07, 11.67, 6.3], [13.9, 7.03, 6.52], [0.8, 4.68, 5.29], [6.12, 1.53, 9.92], [5.18, 2.5, 1.44], [3.54, 15.16, 7.0], [11.08, 6.79, 0.53], [13.04, 9.76, 9.41], [7.6, 13.63, 8.21], [12.37, 7.51, 11.48], [3.3, 2.46, 8.41], [6.2, 4.23, 10.37]]}}, "density": {"method": "The volume that VASP's r²SCAN+rVV10 gave after the learned potential's quench.", "known_error": "It was about 4% under the measured density in 32 chalcogenide glasses and films.", "g_per_cm3": 5.61}, "thermal_conductivity": {"method": "Calculated by the harmonic theory of Allen and Feldman, in r²SCAN+rVV10 without spin, by our plane-wave PAW DFT code. That relaxed the cell's atoms again at its volume, to 0.003 eV/Å, and found its force constants by perturbation theory, at 300 eV and Γ. They were interpolated to 4×4×4 wavevectors. The long-ranged forces of the Born charges are left out in this cell, where the filled and empty levels at that k-point, which may be a defect's, lie within 0.5 eV, and the levels there are smeared by 0.05 eV. A mode's diffusivity sums its couplings to the others by the heat flux, and we gave that sum's delta function a Gaussian's standard deviation of 0.27 meV, which is four spacings of the lower half of the modes. The modes have Bose–Einstein statistics, and the structure is frozen at every temperature. Anharmonicity, the long free paths of sound waves, any electrons' heat and a film's interfaces are left out.", "known_error": "It usually reads low, and it failed its check on changes. For about 35 chalcogenide glasses and films at room temperature, it gave a median of about 0.75 of the measured value, and 0.6 to 1.15 for eight in ten. Most bulk selenides read about 0.7, as did Ge₂Sb₂Te₅, the best-measured film, while one laboratory's films and two Te-rich glasses mostly read high. It followed the changes among bulk Ge–Ga–Se glasses, but among like tellurides it did worse than assuming none. Other temperatures are unchecked, and many such glasses soften or crystallise below 600 K.", "at_300_k_w_per_m_k": 0.137, "along_x_y_and_z_at_300_k_w_per_m_k": [0.123, 0.142, 0.145], "by_temperature_w_per_m_k": {"100 K": 0.13, "150 K": 0.134, "200 K": 0.136, "250 K": 0.137, "300 K": 0.137, "400 K": 0.137, "500 K": 0.138, "600 K": 0.138}}, "run_times": ["r²SCAN+rVV10 relaxation, perturbation theory and Allen–Feldman sums in our DFT code (100 atoms): 3,636 s on 16 vCPUs (AMD EPYC)."]}